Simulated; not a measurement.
{"formula": "PtSiS", "space_group": "P2_13", "property": "refractive index and optical absorption", "method": {"name": "r²SCAN by independent particles, moved to HSE06's gap, without excitons, local fields, phonons or spin–orbit coupling", "program": "dft", "known_error": "In our tests on 54 crystals with direct gaps over 1.2 eV, it missed the refractive index measured below the gap by 3% on average, while Abbe numbers were about a quarter too high, and absorption near the edge was often only half the measured."}, "notes": ["If p, d or f levels of Pt form a band edge, spin–orbit coupling mixes them, which can brighten a weak or forbidden transition, though not one that parity forbids.", "The onsets share the error of HSE06's gap. In our tests on nine compounds of Pd, Pt or Ir without moments, none an oxide, fluoride or chloride, HSE06 missed the measured gap by 0.3 eV on average, either way.", "Coordinates of k are in the reciprocal axes of the conventional cell.", "The remaining notes are on the crystal's structure and ground state.", "The gap in r²SCAN is typically 20 to 30% too narrow, by our tests."], "caution": "Some of these results are doubtful; see the notes after them.", "values": {"refractive_index_at_long_wavelengths": 3.67, "electronic_permittivity": 13.5, "refractive_index_at_589_nm": 4.44, "abbe_number": null, "onset_of_direct_absorption_at_1_per_μm_eV": 2.21, "onset_above_band_gap_eV": 0.26, "onset_of_direct_absorption_at_10_per_μm_eV": 2.48, "direct_absorption_at_589_nm_per_μm": 0, "efficiency_of_an_ideal_solar_cell_0.5_μm_thick_by_direct_absorption_percent": 15.6}, "structure": {"cell": {"a": 5.808}, "sites": [["Pt", "4a", 0.2597, 0.2597, 0.2597], ["Si", "4a", 0.8574, 0.8574, 0.8574], ["S", "4a", 0.6374, 0.6374, 0.6374]], "relaxed_in": "r²SCAN", "starting_structure": "a guess, made by putting other elements into another crystal's structure, and relaxing or resizing it with learned potentials"}, "ground_state": {"method": "r²SCAN", "program": "dft", "energy_above_hull_meV_per_atom": 36, "magnetic_order": "none"}, "notes_on_the_results": {"notes": ["Every transition is moved up by 0.37 eV, which makes the least direct gap 2.21 eV, as in HSE06. The band gap in HSE06 is 1.95 eV, and without phonons nothing is absorbed between the two.", "The transition across r²SCAN's least direct gap, at a point near k = (0.37, 0.32, 0), is weak: its Kane energy 2|p|²/m is 0.61 eV, as a mean over polarisations. The first transition at that point whose mean Kane energy is 1 eV or more lies 0.63 eV higher.", "Up to 9 eV, the mean ε₂, smoothed by 0.1 eV, has peaks of 19 at 2.8 eV, 21 at 4.1 eV and 8.5 at 7.3 eV.", "The index rises by 1.2001 from 656 to 486 nm, for an Abbe number of 2.9, which doesn't count, since the crystal absorbs at or near those wavelengths.", "Sunlight (AM1.5G) offers 15.8 mA/cm² above the band gap of 1.95 eV, of which a film 500 nm thick on a mirror, with no reflection at its front, absorbs 10.3 by direct transitions. With only the radiative loss of a perfect absorber with that gap, a film's efficiency would be 15.6%.", "The remaining notes are on the crystal's structure and ground state.", "The crystal lies 36 meV per atom above another structure of this formula, one built by analogy with a form of PtGeS, in space group Pca2_1."]}, "run_times": {"this_property": ["HSE06 single point with band energies (12 atoms, 54 k-points, bands at 6 k-points): 18 s on 16 vCPUs (AMD EPYC).", "r²SCAN single point with independent-particle optics (12 atoms, 5×5×5 k-mesh, 117 bands, k·p interpolation between the k-points): 30 s on 4 vCPUs (AMD EPYC).", "r²SCAN single point with independent-particle optics (12 atoms, 5×5×5 k-mesh, 1 k-point for the optics, 39 empty bands): 12 s on 4 vCPUs (AMD EPYC).", "Together these used 7.6 vCPU-minutes."]}}